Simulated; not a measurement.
{"formula": "Ce4Te3S4", "space_group": "C2/m", "property": "band gap", "method": {"name": "HSE06, without phonons or spin–orbit coupling", "program": "dft", "known_error": "We have no test on such magnets, and in our tests on 44 magnetic insulators of 3d metals HSE06 missed the measured gap by 0.7 eV on average."}, "notes": ["HSE06's band edges were sought on its k-mesh, at points where the ground state's bands lie at or near their edges, and where its own levels pointed to a narrower gap. So a place that symmetry doesn't fix is usually taken from those bands, and is only rough.", "Spin–orbit coupling, which is left out, splits a partly filled f shell, and may change this gap markedly.", "Coordinates of k are in the reciprocal axes of the conventional cell.", "The remaining notes are on the crystal's structure and ground state.", "r²SCAN leaves the 4f electron of trivalent Ce at the Fermi level, which can make an insulator a metal. A partly filled 4f shell has several states in r²SCAN, and a calculation can end in one that is up to 0.1 eV per atom above the lowest.", "r²SCAN+rVV10 can choose the wrong magnetic order, or give one to a crystal that really has none."], "caution": "The crystal's structure or ground state is in some doubt; see the notes after the results.", "values": {"band_gap_eV": 2.38, "gap_type": "indirect", "valence_top_at": "zone-boundary point k = (0.5, 0.5, 0)", "conduction_bottom_at": "near k = (0.25, 1, −0.26)", "least_direct_gap_eV": 2.42, "least_direct_gap_at": "zone-boundary point k = (0, 0, 0.5)", "band_gap_with_spin_orbit_eV": null}, "structure": {"cell": {"a": 6.972, "b": 14.364, "c": 6.955, "beta": 101.26}, "sites": [["Ce", "8j", 0.2418, 0.3409, 0.7461], ["Te", "2a", 0, 0, 0], ["Te", "4i", 0.3704, 0, 0.6308], ["S", "4g", 0, 0.278, 0], ["S", "4h", 0, 0.216, 0.5]], "relaxed_in": "r²SCAN+rVV10", "starting_structure": "a calculated one, made by putting other elements into a structure from the Materials Project or the Crystallography Open Database and relaxing it with the learned potential PET-OMat"}, "ground_state": {"method": "r²SCAN+rVV10", "program": "dft", "energy_above_hull_meV_per_atom": 26, "band_gap_eV": 0.6, "band_gap_with_spin_orbit_eV": 0.57, "magnetic_order": "antiferromagnetic", "kind_of_order_is_decided_in_this_method": false}, "notes_on_the_results": {"notes": ["HSE06 with spin–orbit coupling isn't set up here for magnets. The change that the coupling makes in r²SCAN+rVV10 would leave a gap of 2.35 eV, but what it does to this partly filled shell there needn't hold in HSE06.", "The remaining notes are on the crystal's structure and ground state.", "The magnetic order is undecided, since the lowest states are too close to rank with confidence.", "The gap depends on the order: in r²SCAN+rVV10 and on the same k-points, another state, with a net moment of 4.0 μB per formula unit, has a gap that is 0.11 eV narrower."]}, "run_times": {"this_property": ["HSE06 single point with band energies, with its SCF unconverged, 2 runs (11 atoms, 3×3×3 k-mesh, bands at 6 k-points, spin-polarised): 72 s to 2.5 min each on 16 vCPUs (Intel Xeon).", "PBEsol+U single point, with its SCF unconverged, 2 runs (11 atoms, 12 k-points, spin-polarised): 3.4 to 9.5 min each on 4 vCPUs (Intel Xeon).", "PBEsol+U single point, 2 runs (11 atoms, 12 k-points, spin-polarised): 69 s to 8.5 min each on 4 vCPUs (AMD EPYC).", "PBEsol+U search for the lowest filling of the orbitals (11 atoms, 12 k-points, spin-polarised, light settings): 60 s on 4 vCPUs (AMD EPYC).", "HSE06 single point with band energies (11 atoms, 3×3×3 k-mesh, bands at 6 k-points, spin-polarised): 14 min on 16 vCPUs (Intel Xeon).", "Together these used 6.3 vCPU-hours."]}}